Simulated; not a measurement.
{"formula": "Co2Ni2Pt5", "space_group": "C2/m", "property": "plasma frequency and Fermi velocity", "method": {"name": "r²SCAN", "program": "The DFT code and BoltzTraP2 26.3.1", "known_error": "In our tests on 28 metals, its plasma frequencies missed the measured ones by 13% in the median and were mostly too high, most of all in the magnets Fe and FeSn, at 1.7 and 2.6 times the measured."}, "notes": ["BoltzTraP2 interpolated the bands from 3629 irreducible k-points. The sums over the Fermi surface are at 300 K, without spin–orbit coupling. The plasma frequency is Drude's, unscreened. All electrons are taken to have one mean free path λ, which isn't calculated. Correlations that make electrons heavier are left out.", "These are the figures of the magnetic order that is given, and can change much with that order.", "The remaining notes are on the crystal's structure and ground state.", "r²SCAN puts the magnetic metals Cr, Fe and Co too low in energy beside many of their compounds, so one that has been made can seem unstable, most of all where that element is among its competing phases.", "r²SCAN can give a metal moments that are too large, or that the real one lacks, and can choose the wrong order."], "structure": {"cell": {"a": 8.537, "b": 3.727, "c": 8.098, "beta": 108.93}, "sites": [["Co", "4i", 0.3298, 0, 0.1073], ["Ni", "4i", 0.3324, 0, 0.4438], ["Pt", "2a", 0, 0, 0], ["Pt", "4i", 0.0036, 0, 0.3391], ["Pt", "4i", 0.3245, 0, 0.7766]], "relaxed_in": "r²SCAN", "starting_structure": "a calculated one from the Alexandria database"}, "values": {"plasma_frequency_eV": 4.76, "rms_fermi_velocity_1e5_m_per_s": 3.91, "resistivity_times_mean_free_path_1e-16_ohm_m2": 10.5, "lowest_plasma_frequency_eV": 4.48, "highest_plasma_frequency_eV": 5.01, "resistivity_times_mean_free_path_along_best_axis_1e-16_ohm_m2": 9.27, "resistivity_times_mean_free_path_along_worst_axis_1e-16_ohm_m2": 11.2, "spin_polarisation_of_current_percent": 35}, "ground_state": {"method": "r²SCAN", "program": "dft", "energy_above_hull_meV_per_atom": 39, "magnetic_order": "ferromagnetic"}, "notes_on_the_results": {"notes": ["The plasma frequency is 5.01 eV at 6° from a, 4.78 at 6° from the normal to the ab plane and 4.48 along b, with a root mean square of 4.76.", "The resistivity times λ is 9.27 × 10⁻¹⁶ Ω m² at 2° from the normal to the bc plane and 11.2 across that direction, with a harmonic mean of 10.5.", "The mean plasma frequency is 3.91 eV for the majority spin and 2.72 eV for the minority spin, which add in squares. In these sums the two spins have 0.15 and 0.62 states per eV and atom, with root-mean-square velocities of 7.35 and 2.48 × 10⁵ m/s. With one relaxation time, the current's spin polarisation is 35%, in favour of the majority spin."]}, "run_times": {"this_property": ["r²SCAN single point with band energies, 19 runs (9 atoms, 735 k-points, spin-polarised): from 24 s (bands at 184 k-points) to 54 s (bands at 330 k-points) on 16 vCPUs (AMD EPYC), summing to 13 min.", "BoltzTraP2, band interpolation and Boltzmann transport, 3 runs (9 atoms, 17 bands): from 32 s (184 irreducible k-points) to 47 s (1,320 irreducible k-points) on 4 vCPUs (AMD EPYC), summing to 1.9 min.", "BoltzTraP2, band interpolation and Boltzmann transport (9 atoms, 17 bands, 3,629 irreducible k-points): 90 s on 32 vCPUs (AMD EPYC).", "Together these used 4.4 vCPU-hours."]}}